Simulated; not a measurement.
{"formula": "CaCoGe2O6", "space_group": "C2/c", "property": "magnetic ground state among collinear orders", "method": {"name": "r²SCAN+U (U = 2.3 eV on Co)", "program": "dft", "known_error": "On oxides and halides with a U in our tests, it told rightly whether a magnet has a net moment or is an antiferromagnet in 158 of 184, missed measured ordered moments by 0.3 μB on average, and gave an order to 10 of 11 that really have none. Its competing phases and elements may have used one too. Put on one zero, their energies agreed within 0.13 meV per atom in nine of ten, but about one magnetic run in fifty ended in another state."}, "notes": ["The moments are spins alone, and a site's is that within a sphere whose radius is about 0.4 of its atom's shortest bond.", "A label such as O1 counts that element's sites, in the structure's order.", "In our tests on oxides, the gap in r²SCAN with a U missed measured ones by 0.5 eV on average, and was about as often too wide as too narrow."], "caution": "Some of these results are doubtful; see the notes after them.", "values": {"magnetic_order": "antiferromagnetic", "kind_of_order_is_decided_in_this_method": true, "net_moment_μB_per_formula_unit": 0.0, "site_moments_μB": {"Co": [2.62, -2.62], "O1": [0.04, -0.04]}, "list_of_orders": [{"order": "the ground state's order (spins opposed in none of the Co–Co pairs at 3.17 Å, all at 5.85 Å and all at 6.77 Å)", "energy_meV_per_magnetic_atom": -3.2}, {"order": "spins opposed in none of the Co–Co pairs at 3.17 Å, half at 5.85 Å and half at 6.77 Å", "energy_meV_per_magnetic_atom": -1.6}, {"order": "spins opposed in half of the Co–Co pairs at 3.17 Å, all at 5.85 Å and half at 6.77 Å", "energy_meV_per_magnetic_atom": -1.3}, {"order": "spins opposed in half of the Co–Co pairs at 3.17 Å, half at 5.85 Å and all at 6.77 Å", "energy_meV_per_magnetic_atom": -0.8}, {"order": "parallel spins", "energy_meV_per_magnetic_atom": 0}, {"order": "spins opposed in all of the Co–Co pairs at 3.17 Å, all at 5.85 Å and none at 6.77 Å", "energy_meV_per_magnetic_atom": 0.5}]}, "structure": {"cell": {"a": 10.163, "b": 8.946, "c": 5.452, "beta": 105.04}, "sites": [["Ca", "4e", 0, 0.1964, 0.25], ["Co", "4e", 0, 0.5907, 0.25], ["Ge", "8f", 0.2154, 0.0984, 0.7717], ["O", "8f", 0.1089, 0.4072, 0.1362], ["O", "8f", 0.1367, 0.2631, 0.6553], ["O", "8f", 0.1413, 0.0293, 0.0144]], "relaxed_in": "r²SCAN+U (U = 2.3 eV on Co)", "starting_structure": "a calculated one from the Materials Project"}, "ground_state": {"method": "r²SCAN+U", "program": "dft", "energy_above_hull_meV_per_atom": 0}, "notes_on_the_results": {"notes": ["By their coarse meshes of k-points, the list's energies can be several meV off.", "Spins are parallel out to 5.45 Å, and opposed in all of the Co–Co pairs at 5.85 Å and in all at 6.77 Å. The spins form alternating (100) layers, 4.9 Å apart.", "This is the lowest state found from 11 collinear starts. The list's distances and energies, per Co, are from rougher runs with fewer k-points, on the structure relaxed from parallel spins. With the full k-points, and relaxed only where that promised a gain, this state lies 3.2 meV per Co below parallel spins. Relaxing this order promised next to no gain, so its structure is the one to which the parallel start relaxed. The list leaves out further states, from +0.2 up.", "The electrons with a U may settle in several states, and this is the lowest that a search found in this cell."]}}